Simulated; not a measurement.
{"formula": "IrZnSn", "space_group": "P4/nmm", "property": "Bader charges", "method": {"name": "r²SCAN, with Bader's analysis of the density", "program": "our DFT code", "known_error": "In our tests on over 100 crystals, our DFT code's and VASP's mean charges of an element differed by 0.01 e in the median, and by about 0.3 e at most, in perchlorates, where our DFT code's match a calculation with all the electrons."}, "notes": ["A Bader charge is not an oxidation state: in a salt it's usually smaller, and in an alloy it also counts how the atoms share the space.", "Our own script averages the atoms' charges, and gives any maximum of the density on a bond between two like atoms of a non-metal or metalloid to those atoms.", "Electrons between the atoms, as in an electride, count as an atom's unless the density has a maximum there.", "The values leave out spin–orbit coupling."], "values": {"mean_charges_e": {"Ir": -0.94, "Zn": 0.38, "Sn": 0.56}, "mean_basin_volumes_Å3": {"Ir": 19.6, "Zn": 13.5, "Sn": 20.7}}, "structure": {"origin_choice": 2, "cell": {"a": 4.24, "c": 5.987}, "sites": [["Ir", "2a", 0.75, 0.25, 0], ["Zn", "2c", 0.25, 0.25, 0.2621], ["Sn", "2c", 0.25, 0.25, 0.7101]], "relaxed_in": "r²SCAN", "starting_structure": "a calculated one from the Alexandria database"}, "ground_state": {"method": "r²SCAN", "program": "our DFT code", "energy_above_hull_meV_per_atom": 67, "magnetic_order": "none"}, "run_times": {"this_property": ["Our DFT code, r²SCAN single point with Bader charges (6 atoms, 810 k-points): 11 s on 4 vCPUs (AMD EPYC)."]}}